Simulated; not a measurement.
{"formula": "FrNiAlF6", "space_group": "Imma", "property": "refractive index and optical absorption", "method": {"name": "r²SCAN+U by independent particles, moved to HSE06's gap, without excitons, local fields, phonons or spin–orbit coupling", "program": "dft", "known_error": "We have no test on magnets, and in our tests on 54 other crystals with direct gaps over 1.2 eV, it missed the refractive index measured below the gap by 3% on average."}, "notes": ["In a magnet one shift for all transitions is crude, and those within an ion's own shell, which colour many such crystals, are missing.", "The onsets share the error of HSE06's gap. In our tests on 44 magnetic insulators of 3d metals, HSE06 missed the measured gap, mostly an edge of absorption, by 0.7 eV on average, and was usually too wide.", "The remaining notes are on the crystal's structure and ground state.", "Nearly all the compounds of Fr from which the hull is built are copies of like elements' compounds, so a missing competing phase is likelier than usual.", "In our tests on five chlorides and bromides, the gap in r²SCAN with a U was up to 1.5 eV too narrow. We have tested no fluoride, whose gap may be several eV too narrow.", "r²SCAN+U can choose the wrong magnetic order, or give one to a crystal that really has none."], "values": {"refractive_index_at_long_wavelengths": 1.51, "electronic_permittivity": 2.27, "refractive_index_at_589_nm": 1.52, "refractive_index_at_589_nm_by_polarisation": {"along a": 1.51, "along b": 1.52, "along c": 1.51}, "birefringence_at_long_wavelengths": 0.007, "birefringence_at_589_nm": 0.008, "abbe_number": 92, "onset_of_direct_absorption_at_1_per_μm_eV": 6.78, "onset_above_band_gap_eV": 0.41, "onset_of_direct_absorption_at_10_per_μm_eV": 7.61, "direct_absorption_at_589_nm_per_μm": 0, "efficiency_of_an_ideal_solar_cell_0.5_μm_thick_by_direct_absorption_percent": 0.0}, "structure": {"cell": {"a": 7.058, "b": 7.262, "c": 10.13}, "sites": [["Fr", "4e", 0, 0.25, 0.6216], ["Ni", "4a", 0, 0, 0], ["Al", "4c", 0.25, 0.25, 0.25], ["F", "4e", 0, 0.25, 0.299], ["F", "4e", 0, 0.25, 0.9218], ["F", "16j", 0.2054, 0.0744, 0.1292]], "relaxed_in": "r²SCAN+U (U = 2.4 eV on Ni)", "starting_structure": "a guess, made by putting other elements into another crystal's structure, with its cell estimated from like compounds, by learned potentials and a fit to DFT's volumes"}, "ground_state": {"method": "r²SCAN+U", "program": "dft", "energy_above_hull_meV_per_atom": 0, "magnetic_order": "antiferromagnetic"}, "notes_on_the_results": {"notes": ["Every transition is moved up by 1.21 eV, which makes the least direct gap 6.40 eV, as in HSE06. The band gap in HSE06 is 6.38 eV, and without phonons nothing is absorbed between the two.", "The transition across r²SCAN+U's least direct gap, at Γ, is forbidden or nearly so: its Kane energy 2|p|²/m is under 0.01 eV. The first transition at that point whose mean Kane energy is 1 eV or more lies 2.55 eV higher.", "Direct absorption that is under 1 per μm, but can still matter in a thick piece, begins at the least direct gap of 6.40 eV.", "Some polarisation reaches 1 per μm at 6.62 eV, and at 7.31 eV all of them do, a spread of 0.69 eV. By axis, it is first reached at 7.31 eV along a, 6.62 eV along b and 6.99 eV along c. In between, the strongest absorption falls back to 0.47 per μm, at 6.91 eV.", "Up to 13 eV, the mean ε₂, smoothed by 0.1 eV, has a peak of 0.22 at 7.6 eV."]}, "run_times": {"this_property": ["HSE06 single point with band energies (18 atoms, 3×3×3 k-mesh, bands at 4 k-points, spin-polarised): 19 s on 32 vCPUs (AMD EPYC).", "r²SCAN+U single point with independent-particle optics, 2 runs (18 atoms, 144 k-points, spin-polarised): 55 s (1 k-point for the optics, 45 empty bands) and 12 min (66 empty bands, k·p interpolation between the k-points) on 16 vCPUs (Intel Xeon).", "Together these used 3.7 vCPU-hours."]}}